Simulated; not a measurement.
{"formula": "TiHg", "space_group": "P4/mmm", "property": "relaxed structure and formation energy", "method": {"name": "r²SCAN", "program": "our DFT code", "known_error": "On alloys and other crystals with few anions or none in our tests, it missed measured formation enthalpies by 0.05 eV per atom and volumes by 1.5% on average. Its competing phases and elements may have used one too. Put on one zero, their energies agreed within 0.13 meV per atom in nine of ten, but about one magnetic run in fifty ended in another state."}, "notes": ["A learned potential took the relaxation's first steps, and DFT finished it. No distortion of lower symmetry was looked for, except any that an order of spins or orbitals brings, so the crystal may be unstable against one.", "The values with spin–orbit coupling rest on a further run, with no atom moved and the spins started along c. All the others leave it out. In our tests on six compounds, our DFT code and VASP differed by 0.01 eV per atom on average in the coupling's effect on the formation energy.", "The hull is built from a list of measured and predicted phases of these elements, in the same method. Most of those were relaxed by a learned potential and then loosely by DFT, which in a few left the potential's cell as it was.", "In our tests the cohesive energies of 22 transition metals missed by 0.4 eV per atom on average, and a compound carries its elements' errors in proportion.", "The states at the Fermi level are averaged over about 0.1 eV.", "r²SCAN can give a metal moments that are too large, or that the real one lacks, and can choose the wrong order."], "structure": {"cell": {"a": 3.013, "c": 4.099}, "sites": [["Ti", "1a", 0, 0, 0], ["Hg", "1d", 0.5, 0.5, 0.5]], "relaxed_in": "r²SCAN", "before_relaxation": {"source": "a measured one from the Crystallography Open Database", "space_group": "P4/mmm", "cell": {"a": 3.009, "c": 4.041}, "sites": [["Ti", "1a", 0, 0, 0], ["Hg", "1d", 0.5, 0.5, 0.5]]}}, "values": {"formation_energy_eV_per_atom": -0.125, "energy_above_hull_meV_per_atom": 0, "cohesive_energy_eV_per_atom": 2.7, "band_gap_eV": 0.0, "states_at_fermi_level_per_eV_per_atom": 0.67, "unenhanced_sommerfeld_coefficient_mJ_per_K2_per_mol_of_atoms": 1.58, "density_g_per_cm3": 11.09, "volume_Å3_per_atom": 18.6, "magnetic_order": "antiferromagnetic", "kind_of_order_is_decided_in_this_method": true, "net_moment_μB_per_formula_unit": 0.0, "formation_energy_with_spin_orbit_eV_per_atom": -0.197, "band_gap_with_spin_orbit_eV": 0.0, "states_at_fermi_level_with_spin_orbit_per_eV_per_atom": 0.71, "dimensions_of_bonding": 3, "is_polar": false, "nearest_neighbours_Å": {"Ti–Hg": 2.96}, "neighbours": {"Ti": "8 Hg at 2.96 Å and 4 Ti at 3.01 Å [cuboctahedron]", "Hg": "8 Ti at 2.96 Å and 4 Hg at 3.01 Å [cuboctahedron]"}, "lowest_mixture_of_other_formulas": [{"formula": "Ti3Hg", "space_group": "Pm-3n", "share_of_atoms": 0.667, "formation_energy_eV_per_atom": -0.144, "structure_is_from": "the Materials Project"}, {"formula": "Hg", "share_of_atoms": 0.333}], "energy_above_that_mixture_meV_per_atom": -29}, "measured": ["Measured at an unlisted temperature: a = 3.009 Å and c = 4.041 Å (Transactions of the American Institute of Mining, Metallurgical and Petroleum Engineers 200, 219, 1954; COD 1522697). The relaxed volume is 1.7% larger.", "Measured: volume 18.29 Å³/atom (diffraction)."], "notes_on_the_results": {"notes": ["The formation energy is relative to ω-Ti (lower in r²SCAN than its usual form) and solid Hg.", "Learned potentials relaxed some other structures of this formula and put them higher, and DFT didn't calculate them. The nearest are in space groups P4/nmm and Pm-3m, and are estimated to lie about 65 and 90 meV per atom higher.", "The relaxed crystal is itself among the listed phases, one from the Materials Project, and the Materials Project or the COD lists a sample in its space group."]}, "run_times": {"relaxation_and_ground_state": ["Our DFT code, r²SCAN single point, 11 runs: from 5 s (2 atoms, 256 k-points, spin-polarised) to 10 s (8 atoms, 484 k-points, spin-polarised, light settings) on 4 vCPUs (AMD EPYC), summing to 87 s.", "Our DFT code, r²SCAN single point (8 atoms, 512 k-points, spin-polarised, light settings): 7 s on 16 vCPUs (AMD EPYC).", "Our DFT code, r²SCAN relaxation (2 atoms, 2,352 k-points, spin-polarised, 6 steps): 18 s on 4 vCPUs (AMD EPYC).", "Our DFT code, r²SCAN relaxation, 3 runs (spin-polarised): from 7 s (2 atoms, 5,324 k-points, 5 steps) to 14 s (4 atoms, 2,888 k-points, 7 steps) on 16 vCPUs (AMD EPYC), summing to 34 s.", "Our DFT code, r²SCAN single point with band energies (4 atoms, 2,888 k-points, bands at 278 k-points, spin-polarised): 10 s on 16 vCPUs (AMD EPYC).", "Our DFT code, r²SCAN single point with density of states (4 atoms, 2,000 k-points, spin-polarised): 16 s on 4 vCPUs (AMD EPYC).", "Our DFT code, r²SCAN+SOC single point with density of states (4 atoms, 2,000 k-points): 57 s on 16 vCPUs (AMD EPYC).", "Together these used 37 vCPU-minutes."]}}